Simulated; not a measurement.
{"formula": "KCoZrS3", "space_group": "Cmcm", "property": "refractive index and optical absorption", "method": {"name": "r²SCAN by independent particles, moved to HSE06's gap, without excitons, local fields, phonons or spin–orbit coupling", "program": "dft", "known_error": "We have no test on magnets, and in our tests on 54 other crystals with direct gaps over 1.2 eV, it missed the refractive index measured below the gap by 3% on average."}, "notes": ["HSE06 can open a false gap in a magnetic chalcogenide, pnictide or intermetallic compound of V, Cr, Fe, Co or Ni that is really a metal, or make a real gap far too wide: in one of our tests three times the measured one.", "The onsets share the error of HSE06's gap. In our tests on 44 magnetic insulators of 3d metals, HSE06 missed the measured gap, mostly an edge of absorption, by 0.7 eV on average, and was usually too wide.", "The remaining notes are on the crystal's structure and ground state.", "r²SCAN's large moments can open a gap in a chalcogenide or pnictide of Fe, Co or Ni that is really a metal, as FeSe is, though a real gap may also be over twice as wide.", "r²SCAN can choose the wrong magnetic order, or give one to a crystal that really has none."], "caution": "Some of these results are doubtful; see the notes after them.", "values": {"refractive_index_at_long_wavelengths": 2.9, "electronic_permittivity": 8.43, "refractive_index_at_589_nm": 2.95, "refractive_index_at_589_nm_by_polarisation": {"along a": 2.92, "along b": 2.58, "along c": 3.36}, "birefringence_at_long_wavelengths": 0.904, "birefringence_at_589_nm": 0.779, "abbe_number": null, "onset_of_direct_absorption_at_1_per_μm_eV": 1.36, "onset_above_band_gap_eV": 0.33, "onset_of_direct_absorption_at_10_per_μm_eV": 1.71, "direct_absorption_at_589_nm_per_μm": 14, "efficiency_of_an_ideal_solar_cell_0.5_μm_thick_by_direct_absorption_percent": 23.6}, "structure": {"cell": {"a": 3.706, "b": 14.207, "c": 9.812}, "sites": [["K", "4c", 0, 0.2623, 0.25], ["Co", "4c", 0, 0.5409, 0.25], ["Zr", "4a", 0, 0, 0], ["S", "4c", 0, 0.9408, 0.25], ["S", "8f", 0, 0.3775, 0.5534]], "relaxed_in": "r²SCAN", "starting_structure": "a calculated one from the Alexandria database"}, "ground_state": {"method": "r²SCAN", "program": "dft", "energy_above_hull_meV_per_atom": 0, "magnetic_order": "antiferromagnetic"}, "notes_on_the_results": {"notes": ["Every transition is moved up by 0.54 eV, which makes the least direct gap 1.04 eV, as in HSE06. That is also its band gap.", "The transition across r²SCAN's least direct gap is forbidden or nearly so: its Kane energy 2|p|²/m is under 0.01 eV. The first transition at that point whose mean Kane energy is 1 eV or more lies 1.32 eV higher.", "Direct absorption that is under 1 per μm, but can still matter in a thick piece, begins at the least direct gap of 1.04 eV.", "Some polarisation reaches 1 per μm at 1.27 eV, and at 1.79 eV all of them do, a spread of 0.52 eV. By axis, it is first reached at 1.69 eV along a, 1.79 eV along b and 1.27 eV along c.", "Up to 8 eV, the mean ε₂, smoothed by 0.1 eV, has 5 peaks, of which the lowest in energy and the most prominent are 6.6 at 1.9 eV, 9.6 at 2.6 eV, 7.1 at 5.9 eV and 6.5 at 7.0 eV.", "Light of 589 nm lies above the direct gap, so the index there is the real part of a complex one, which we haven't tested and which can change fast with the wavelength. The mean index doesn't rise from 656 nm to 486, where it is 3.43 and 3.09, so it has no Abbe number.", "Sunlight (AM1.5G) offers 46.3 mA/cm² above the band gap of 1.04 eV, of which a film 500 nm thick on a mirror, with no reflection at its front, absorbs 34.7. With only the radiative loss of a perfect absorber with that gap, a film's efficiency would be 23.6%. That is as uncertain as the absorption near the edge.", "The shift exceeds the gap that it corrects, so the strength of the absorption near the edge is uncertain. Where that absorption is strong, the index is uncertain too, even at long wavelengths. In a magnet one shift for all transitions is crude, and those within an ion's own shell, which colour many such crystals, are missing."]}, "run_times": {"this_property": ["HSE06 single point with band energies (24 atoms, 20 k-points, bands at 8 k-points, spin-polarised): 3.3 min on 16 vCPUs (Intel Xeon).", "r²SCAN single point with independent-particle optics (24 atoms, 72 k-points, 250 bands, k·p interpolation between the k-points, spin-polarised): 4.0 min on 16 vCPUs (Intel Xeon).", "r²SCAN single point with independent-particle optics (24 atoms, 72 k-points, 1 k-point for the optics, 70 empty bands, spin-polarised): 74 s on 16 vCPUs (Intel Xeon).", "Together these used 2.3 vCPU-hours."]}}